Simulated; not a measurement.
{"formula": "BaCr6S8", "space_group": "R-3", "property": "altermagnetism and spin splitting", "method": {"name": "r²SCAN", "program": "dft", "known_error": "Its classing of a given order agreed with a second analysis for all 137 antiferromagnets in our tests, so it is as sure as the calculated order and structure."}, "notes": ["These values belong to the calculated collinear order, which may well not be the real one, and another order would have others.", "The remaining notes are on the crystal's structure and ground state.", "r²SCAN can choose the wrong magnetic order, or give one to a crystal that really has none.", "r²SCAN puts the magnetic metals Cr, Fe and Co too low in energy beside many of their compounds, so this crystal's energy above the hull may be too high."], "caution": "The crystal's structure or ground state is in some doubt; see the notes after the results.", "structure": {"cell": {"a": 9.369, "c": 11.581}, "sites": [["Ba", "3a", 0, 0, 0], ["Cr", "18f", 0.0158, 0.1919, 0.3963], ["S", "6c", 0, 0, 0.2623], ["S", "18f", 0.0278, 0.3073, 0.584]], "relaxed_in": "r²SCAN", "starting_structure": "a calculated one from the Alexandria database"}, "values": {"is_altermagnet": false, "largest_spin_moment_within_a_sphere_μB": 2.91}, "ground_state": {"method": "r²SCAN", "program": "dft", "energy_above_hull_meV_per_atom": 16, "magnetic_order": "antiferromagnetic"}, "notes_on_the_results": {"notes": ["In the calculated order, spins are opposed in 2/3 of the Cr–Cr pairs at 2.96 Å and in 2/3 at 2.99 Å. The real crystal's pattern can be another.", "It isn't an altermagnet, since a translation takes one spin's atoms to the other's, which makes the two spins' bands the same at every k-point. None of the orders that were searched is one.", "The remaining notes are on the crystal's structure and ground state.", "In its magnetic order, a distortion strains the crystal by up to 0.8% and shifts atoms by up to 0.06 Å, which is averaged out in the structure that is given.", "Calculated moments can open a gap as narrow as this crystal's in one that is really a metal, as r²SCAN's do in TaSe₂, though a real gap may also be wider."]}}